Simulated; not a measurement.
{"formula": "V3TeI4Br3", "space_group": "P1", "property": "magnetic ordering temperature, exchange couplings and magnons", "method": {"name": "r²SCAN+U+rVV10 (U = 1 eV on V) fit to collinear orders' energies, with a classical Monte Carlo", "program": "The DFT code and UppASD 6.0.2", "known_error": "On oxides and fluorides with a U it was mostly too low, and came within a quarter of the measured ordering temperature for 7 of 9 in our first test but only 1 of 11 in a second, where it gave 0.1 to 2 times the measured one, and it was far too high for a ferromagnetic iodide."}, "notes": ["The couplings are from the energies of collinear orders, with the relaxed crystal held. 24 runs were made, in cells of up to 22 atoms. The k-meshes have 32 to 64 points.", "The Curie–Weiss temperature is much rougher than an ordering temperature, and can have the wrong sign where couplings compete.", "A coupling's neighbours are the number of such pairs that an atom of its first site has, on average.", "With the same couplings, quantum spins S would have mean-field and Curie–Weiss temperatures (S + 1)/S times as large as these classical ones.", "With a U the couplings and magnons may still be too strong. Classical spins order too low, which can hide that in the temperature.", "An element's sites are numbered as they come in the structure.", "The values leave out spin–orbit coupling.", "The remaining notes are on the crystal's structure and ground state.", "In our tests on five chlorides and bromides, the gap in r²SCAN with a U was up to 1.5 eV too narrow.", "With spin–orbit coupling a gap in r²SCAN+U+rVV10 is usually too narrow, so it needn't be nearer the real one than the gap without.", "r²SCAN+U+rVV10 can choose the wrong magnetic order, or give one to a crystal that really has none.", "With a U, an order of the d orbitals can distort a crystal far more than it really does."], "caution": "Some of these results are doubtful; see the notes after them.", "structure": {"cell": {"a": 6.509, "b": 7.669, "c": 7.81, "alpha": 60.71, "beta": 89.13, "gamma": 89.26}, "sites": [["V", "1a", 0, 0, 0], ["V", "1a", 0.0009, 0.5439, 0.002], ["V", "1a", 0.9942, 0.5251, 0.4858], ["Te", "1a", 0.7326, 0.6801, 0.1721], ["I", "1a", 0.2481, 0.3513, 0.831], ["I", "1a", 0.7605, 0.6908, 0.6619], ["I", "1a", 0.7652, 0.183, 0.6665], ["I", "1a", 0.7646, 0.1903, 0.1548], ["Br", "1a", 0.2129, 0.8434, 0.3134], ["Br", "1a", 0.2186, 0.3747, 0.3213], ["Br", "1a", 0.2322, 0.8477, 0.8431]], "relaxed_in": "r²SCAN+U+rVV10 (U = 1 eV on V)", "starting_structure": "a calculated one, made by putting other elements into a structure from the Materials Project or the Crystallography Open Database and relaxing it with the learned potential PET-OMat"}, "values": {"curie_temperature_K": 60, "mean_field_temperature_K": 217, "curie_weiss_temperature_K": 215, "model_keeps_the_order": true, "magnon_bandwidth_meV": 97, "mean_spins_with_what_they_induce_μB": {"V1": 2.0, "V2": 2.0, "V3": 2.0}, "chief_couplings": [{"pair": "V1–V2", "distance_Å": 3.49, "neighbours": 1, "J_meV": 30.3}, {"pair": "V1–V2", "distance_Å": 4.18, "neighbours": 1, "J_meV": 4.2}, {"pair": "V2–V3", "distance_Å": 3.71, "neighbours": 1, "J_meV": 21.3}, {"pair": "V2–V3", "distance_Å": 4.1, "neighbours": 1, "J_meV": 7.0}, {"pair": "V1–V3", "distance_Å": 3.76, "neighbours": 1, "J_meV": 10.0}, {"pair": "V1–V3", "distance_Å": 4.06, "neighbours": 1, "J_meV": 10.6}]}, "ground_state": {"method": "r²SCAN+U+rVV10", "program": "dft", "energy_above_hull_meV_per_atom": 141, "magnetic_order": "ferromagnetic"}, "notes_on_the_results": {"notes": ["They are fitted to E = −Σ J e·e over pairs of unit vectors, so a positive J favours parallel spins. There are 7 couplings, out to 6.5 Å, which take in those of longer bonds. Of the couplings, 1 is too small to tell from none, and taken as none. The fit has no separate term for 2 bonds within that reach, the shortest at 6.51 Å, so their couplings are either missing or taken in by others. The fit misses the energies by 1.0 meV per spin, where those energies span 47 meV per spin. So large a misfit could hide weak couplings that matter, so the results are rough.", "All of one atom's couplings add up to: V1 +55.1, V2 +62.8, V3 +48.9 meV.", "In the model this order is stable against every small turn, so no spiral, canting or other order lies lower.", "In one direction its order has next to no stiffness, since its layers or chains are hardly coupled or since couplings cancel, and a lone layer or chain of such spins never quite orders. So the Monte Carlo's figure is only an estimate: the temperature at which the order spreads across the finite sample that was simulated, or across one of its layers. Whether and where the real crystal orders would depend on its anisotropy and on quantum fluctuations, which are left out.", "The magnons are from linear spin-wave theory without anisotropy, and some spins twist almost freely, at least in one direction, so no stiffness is given for the long waves.", "The remaining notes are on the crystal's structure and ground state.", "The crystal's relaxation began in space group P3m1 with 11 atoms in the primitive cell, and didn't keep that symmetry."]}, "run_times": {"this_property": ["r²SCAN+U+rVV10 single point, 24 runs (spin-polarised): from 18 s (11 atoms, 64 k-points) to 1.9 min (22 atoms, 36 k-points) on 16 vCPUs, summing to 25 min.", "UppASD, classical Heisenberg Monte Carlo temperature scan with the model's ground state and spin waves (3 spins and 6 couplings per cell, supercells of some thousands of spins): 48 s on 16 vCPUs (AMD EPYC).", "Together these used 6.9 vCPU-hours."]}}